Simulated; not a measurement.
{"formula": "Ac5Pu2S12", "space_group": "C2/m", "property": "electric field gradients and quadrupole couplings", "method": {"name": "r²SCAN+rVV10", "program": "dft", "known_error": "In our tests on 74 crystals, none a known magnet or with a U, 83 quadrupole couplings lay typically 10% from the measured ones, but small ones can be far off, and in four salts with nearly degenerate d orbitals Fe's Mössbauer splittings were mostly 1.6 to 3 times too large."}, "notes": ["The gradients are for atoms at rest. Vzz is the tensor's principal value of largest size. A coupling is the size of eQVzz/h, for the isotope's tabulated quadrupole moment Q (Stone, IAEA, INDC(NDS)-0833, 2021). A site's number counts its element's sites in the structure's order.", "Spin–orbit coupling is left out, which can move the gradients at and beside Pu. In our tests it moved some heavy elements' by next to nothing, and Bi's in Bi₂Se₃ by over half.", "The remaining notes are on the crystal's structure and ground state.", "A partly filled 5f shell has several states in r²SCAN, and a calculation can end in one that is up to 0.1 eV per atom above the lowest, with another gap and another ranking of the magnetic orders.", "r²SCAN puts the filled 5f levels of plutonium too high and the empty ones too low, so the real gap may be much wider than r²SCAN's.", "The ground state's band edges weren't searched for again with spin–orbit coupling, so its gap with that may be too wide. The ground state's two gaps alone don't show whether spin–orbit coupling has inverted the bands.", "With spin–orbit coupling a gap in r²SCAN+rVV10 is usually too narrow, unless the bands are inverted, so it needn't be nearer the real one than the gap without.", "r²SCAN+rVV10 can choose the wrong magnetic order, or give one to a crystal that really has none."], "caution": "Some of these results are doubtful; see the notes after them.", "values": {"sites": {"Ac1": {"Vzz_1e21_V_per_m2": -13.3, "asymmetry": 0.61}, "Ac2": {"Vzz_1e21_V_per_m2": 10.8, "asymmetry": 0.24}, "Ac3": {"Vzz_1e21_V_per_m2": 10.9, "asymmetry": 0.08}, "Pu": {"Vzz_1e21_V_per_m2": null}, "S1": {"Vzz_1e21_V_per_m2": -2.1, "asymmetry": 0.83, "Vzz_axis": "at 90° to its shortest bond (to Pu)", "isotope": "33S", "quadrupole_coupling_size_MHz": 3.53, "highest_NQR_line_MHz": 1.96}, "S2": {"Vzz_1e21_V_per_m2": 1.37, "asymmetry": 0.12, "Vzz_axis": "towards a neighbouring Pu", "isotope": "33S", "quadrupole_coupling_size_MHz": 2.3, "highest_NQR_line_MHz": 1.15}, "S3": {"Vzz_1e21_V_per_m2": -0.69, "asymmetry": 0.24, "Vzz_axis": "towards a neighbouring Ac", "isotope": "33S", "quadrupole_coupling_size_MHz": 1.16, "highest_NQR_line_MHz": 0.587}, "S4": {"Vzz_1e21_V_per_m2": 3.05, "asymmetry": 0.45, "isotope": "33S", "quadrupole_coupling_size_MHz": 5.11, "highest_NQR_line_MHz": 2.64}}}, "structure": {"cell": {"a": 16.155, "b": 7.735, "c": 9.383, "beta": 107.44}, "sites": [["Ac", "2a", 0, 0, 0], ["Ac", "4i", 0.2985, 0, 0.139], ["Ac", "4i", 0.3093, 0, 0.6711], ["Pu", "4h", 0, 0.2498, 0.5], ["S", "4i", -0.0002, 0, 0.3125], ["S", "4i", 0.4978, 0, 0.3006], ["S", "8j", 0.1501, 0.2513, 0.0705], ["S", "8j", 0.1677, 0.2668, 0.5833]], "relaxed_in": "r²SCAN+rVV10", "starting_structure": "a calculated one from the Alexandria database"}, "ground_state": {"method": "r²SCAN+rVV10", "program": "dft", "energy_above_hull_meV_per_atom": 140, "magnetic_order": "ferrimagnetic"}, "notes_on_the_results": {"notes": ["In 10²¹ V/m², Vzz comes out as +15.0 (asymmetry 0.84) at Pu. That isn't given as a value, since the f shell may be partly filled, and this calculation can't be relied on for which of its orbitals are filled.", "By Löwdin's projections, S1's p orbital along the axis of Vzz holds 1.57 electrons, and the two across it 1.46 each on average; S2's p orbital along the axis of Vzz holds 1.47 electrons, and the two across it 1.51 each on average; S4's p orbital along the axis of Vzz holds 1.42 electrons, and the two across it 1.54 each on average. These counts move charge from anions to cations, so they compare only between sites with like neighbours, and to about 0.03 electron. In our tests an imbalance of under 0.2 electron followed the gradient poorly.", "We haven't compared a gradient at Ac1, Ac2 and Ac3 with measurement, so the known error doesn't cover it.", "The gradients are those of the magnetic state, whose order, uneven filling of the orbitals or slight distortion can give a site a gradient or an asymmetry that the structure's symmetry forbids. Where it makes a site's atoms differ, the largest is given. Vzz runs from ±0.24 to 3.05 at S4 and from −6.6 to +15.0 at Pu. An NQR line leaves out the hyperfine field of that order, which would split it.", "Where the asymmetry is near 1, Vzz's sign and axis say little.", "The remaining notes are on the crystal's structure and ground state.", "The ground state's moments on plutonium are the spins alone, without the orbital moments that spin–orbit coupling brings. The real moments on plutonium, and their order, may be quite different, or they may vanish.", "In its magnetic order, a distortion shifts atoms by up to 0.06 Å, which is averaged out in the structure that is given."]}, "run_times": {"this_property": ["r²SCAN+rVV10 single point with electric field gradients (38 atoms, 36 k-points, spin-polarised): 13 min on 16 vCPUs (Intel Xeon).", "r²SCAN+rVV10 single point (38 atoms, 36 k-points, spin-polarised): 5.2 min on 16 vCPUs (Intel Xeon).", "Together these used 4.9 vCPU-hours."]}}